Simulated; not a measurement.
{"formula": "Lu2CdS4", "space_group": "Fd-3m", "property": "band gap", "method": {"name": "HSE06, without phonons or spin–orbit coupling, but for the values that name the coupling", "program": "dft", "known_error": "In our tests on 150 semiconductors to which it gave 1 to 4 eV, HSE06 missed the measured gap by 0.3 eV on average, and was up to about 1 eV too narrow in ionic ones."}, "caution": "The crystal's structure or ground state is in some doubt; see the notes after the results.", "values": {"band_gap_eV": 2.14, "gap_type": "direct", "valence_top_at": "Γ", "conduction_bottom_at": "Γ", "least_direct_gap_eV": 2.14, "band_gap_with_spin_orbit_eV": 2.1}, "measured": ["Measured: band gap 2.5 eV (powder, 300 K, optical)."], "structure": {"origin_choice": 2, "cell": {"a": 11.061}, "sites": [["Lu", "16c", 0, 0, 0], ["Cd", "8b", 0.375, 0.375, 0.375], ["S", "32e", 0.2418, 0.2418, 0.2418]], "relaxed_in": "r²SCAN", "starting_structure": "a measured one from the Crystallography Open Database"}, "ground_state": {"method": "r²SCAN", "program": "dft", "energy_above_hull_meV_per_atom": 0, "band_gap_eV": 1.56, "magnetic_order": "none"}, "notes_on_the_results": {"notes": ["The gap with spin–orbit coupling is HSE06's, less the 0.04 eV that the coupling takes from the gap in r²SCAN on this structure.", "The remaining notes are on the crystal's structure and ground state.", "Learned potentials relaxed some other structures of this formula and put them higher, and DFT didn't calculate them, so one may still be lower."]}, "run_times": {"this_property": ["HSE06 single point with band energies (14 atoms, 3×3×3 k-mesh, bands at 1 k-point): 27 s on 16 vCPUs (AMD EPYC).", "r²SCAN+SOC single point with band energies (14 atoms, 3×3×3 k-mesh, with a search for the band edges over many further k-points): 10 s on 16 vCPUs (AMD EPYC).", "Together these used 9.9 vCPU-minutes.", "Of these, the runs added for a study of the band edges with spin–orbit coupling (methods run: r²SCAN+SOC) used 2.7 vCPU-minutes.", "A calculation may also rest on runs that weren't added for it."]}}